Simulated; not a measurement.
{"formula": "Cs3Ag2HgCl9", "space_group": "P-3m1", "property": "relaxed structure and formation energy", "method": {"name": "r²SCAN+rVV10", "program": "dft"}, "notes": ["A learned potential took the relaxation's first steps, and DFT finished it. No distortion of lower symmetry was looked for, except any that an order of spins or orbitals brings, so the crystal may be unstable against one.", "The values with spin–orbit coupling rest on a further run, with no atom moved. All the others leave it out.", "The hull is built from a list of measured and predicted phases of these elements, in the same method. Most of those were relaxed by a learned potential and then loosely by DFT, which in a few left the potential's cell as it was.", "In our tests the cohesive energies of 22 transition metals missed by 0.4 eV per atom on average, and a compound carries its elements' errors in proportion.", "The states at the Fermi level are averaged over about 0.1 eV.", "A label such as Cs1 counts that element's sites, in the structure's order.", "The formation energy is relative to bcc Cs, fcc Ag, solid Hg and Cl₂ molecules.", "Our list of phases has no other structure of this formula, so none was compared.", "By the formula's charges, there are holes on its Ag, its Hg or its anions, which r²SCAN+rVV10 may spread too far. So the real crystal may have moments or a gap, as most other salts with such holes do in our calculations."], "values": {"formation_energy_eV_per_atom": -1.436, "energy_above_hull_meV_per_atom": 7, "cohesive_energy_eV_per_atom": 2.85, "band_gap_eV": 0.0, "states_at_fermi_level_per_eV_per_atom": 0.22, "unenhanced_sommerfeld_coefficient_mJ_per_K2_per_mol_of_atoms": 0.52, "density_g_per_cm3": 4.58, "volume_Å3_per_atom": 27.42, "magnetic_order": "none", "formation_energy_with_spin_orbit_eV_per_atom": -1.435, "band_gap_with_spin_orbit_eV": 0.0, "states_at_fermi_level_with_spin_orbit_per_eV_per_atom": 0.22, "dimensions_of_bonding": 3, "is_polar": false, "nearest_neighbours_Å": {"Ag–Cl": 2.55, "Hg–Cl": 2.62, "Cs–Cl": 3.64}, "neighbours": {"Cs1": "12 Cl (6 at 3.64 and 6 at 3.65 Å) [CsCl₁₂ cuboctahedron]", "Cs2": "12 Cl (9 at 3.65 and 3 at 3.66 Å) [CsCl₁₂ cuboctahedron]", "Ag": "6 Cl (3 at 2.55 and 3 at 2.57 Å) [AgCl₆ octahedron]", "Hg": "6 Cl at 2.62 Å [HgCl₆ octahedron]", "Cl1": "2 Ag at 2.55 Å (180° apart) and 4 Cs at 3.65 Å", "Cl2": "1 Ag at 2.57 Å, 1 Hg at 2.62 Å (Ag–Cl–Hg 179°) and 4 Cs (1 at 3.64, 2 at 3.65 and 1 at 3.66 Å)"}, "lowest_mixture_of_other_formulas": [{"formula": "CsAgCl3", "space_group": "I4/mmm", "share_of_atoms": 0.667, "formation_energy_eV_per_atom": -1.413, "structure_is_from": "the Materials Project"}, {"formula": "CsHgCl3", "space_group": "P3_2", "share_of_atoms": 0.333, "formation_energy_eV_per_atom": -1.502, "structure_is_from": "the Materials Project"}], "energy_above_that_mixture_meV_per_atom": 7}, "structure": {"cell": {"a": 7.291, "c": 8.934}, "sites": [["Cs", "1a", 0, 0, 0], ["Cs", "2d", "1/3", "2/3", 0.3333], ["Ag", "2d", "1/3", "2/3", 0.8396], ["Hg", "1b", 0, 0, 0.5], ["Cl", "3e", 0.5, 0, 0], ["Cl", "6i", 0.1686, 0.8314, 0.6702]], "relaxed_in": "r²SCAN+rVV10", "before_relaxation": {"source": "a calculated one from the Alexandria database", "space_group": "P-3m1", "cell": {"a": 7.449, "c": 9.133}, "sites": [["Cs", "1a", 0, 0, 0], ["Cs", "2d", "1/3", "2/3", 0.3331], ["Ag", "2d", "1/3", "2/3", 0.8398], ["Hg", "1b", 0, 0, 0.5], ["Cl", "3e", 0.5, 0, 0], ["Cl", "6i", 0.1686, 0.8314, 0.6707]]}}, "notes_on_the_results": {"notes": ["Through its 6 Cl, Ag shares corners with 3 Ag (Ag–Cl–Ag 180°) and 3 Hg. Through its 6 Cl, Hg shares corners with 6 Ag. That count leaves out Cs.", "No lower state came from starting with parallel or opposed spins.", "Its Fermi level lies about 0.6 eV below a gap of about 1.1 eV, with 2 holes between them for every 15 atoms."], "on_the_method": {"known_error": "On compounds with a large volume per atom in our tests, it missed measured formation enthalpies by 0.06 eV per atom and volumes by 1.7% on average. Its competing phases and elements may have used any of our builds. Put on one zero, their energies agreed within 0.13 meV per atom in nine of ten, but about one magnetic run in fifty ended in another state."}}, "run_times": {"relaxation_and_ground_state": ["The learned potential PET-MAD, first guess at the structure, which DFT may not use (15 atoms): 14 s on 4 vCPUs (AMD EPYC).", "r²SCAN+rVV10 single point, 2 runs (15 atoms): 12 s (18 k-points, spin-polarised) and 13 s (4×4×4 k-mesh, light settings) on 4 vCPUs.", "r²SCAN+rVV10 single point, 14 runs: from 7 s (15 atoms, 288 k-points) to 40 s (30 atoms, 32 k-points, spin-polarised, light settings) on 16 vCPUs, summing to 4.4 min.", "r²SCAN+rVV10 relaxation (15 atoms, 5×5×5 k-mesh, 4 steps): 15 s on 16 vCPUs (Intel Xeon).", "r²SCAN+rVV10 single point with band energies (15 atoms, 144 k-points, bands at 74 k-points): 10 s on 16 vCPUs (AMD EPYC).", "r²SCAN+rVV10 single point with density of states (15 atoms, 4×4×4 k-mesh, 8×8×8 k-mesh for the density of states): 22 s on 16 vCPUs (Intel Xeon).", "r²SCAN+rVV10+SOC single point with density of states (15 atoms, 4×4×4 k-mesh, 8×8×8 k-mesh for the density of states): 42 s on 16 vCPUs (Intel Xeon).", "Together these used 97 vCPU-minutes."]}}